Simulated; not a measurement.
{"formula": "BaPd2P4", "space_group": "I4/mmm", "property": "Seebeck coefficient against doping and temperature", "of": {"carriers": "electrons"}, "method": {"name": "Boltzmann equation at a constant relaxation time, on HSE06's bands with spin–orbit coupling, as our own script fitted them to its levels and r²SCAN's", "program": "The DFT code and BoltzTraP2 26.3.1", "known_error": "In our tests on five undoped semimetals at 300 K, it had the wrong sign in two, and missed the measured coefficients by 8 to 79 μV/K, while it gave another, Fe₂VAl, a false gap of about 1 eV. In later tests with the DFT code on ScAs and WSi₂, whose bands overlap by over 1 eV, it had the right signs, and missed their small coefficients by up to 7 μV/K. Our only test on a doped crystal whose bands overlap by over 0.1 eV in r²SCAN was Cu₃SbSe₄, which is really a semiconductor, and there it missed measured coefficients by up to 370 μV/K."}, "notes": ["Each mass is that of one parabolic band with as many electrons and the same conductivity or Seebeck coefficient. Those are of the electrons alone, and count the undoped crystal's own among them.", "The values without an axis are for grains of all orientations side by side.", "While one sign of carrier conducts, the coefficient depends on how the relaxation time changes with energy, and not on its length. The second set of values has scattering in proportion to the density of states, which in doped crystals missed measurements by more, nearly always falling short, and sometimes had the wrong sign. Among undoped semimetals it had the measured sign in CoSi, NbP, NbAs, TaAs and ScAs, but on r²SCAN's bands not in Fe₂VAl.", "Doping only moves the Fermi level in the static crystal's bands, which is crude at 10²¹ per cm³. Phonon drag and polarons are left out, and whether the crystal can be so doped or so heated isn't calculated."], "caution": "Some of these results are doubtful; see the notes after them.", "values": {"net_doping_per_cm3": [1e+18, 1e+19, 1e+20, 1e+21], "seebeck_coefficient_microvolt_per_K": {"300 K": [24, 25, 25, -9], "600 K": [37, 37, 37, -10], "900 K": [37, 37, 35, -10]}, "seebeck_coefficient_with_scattering_by_density_of_states_microvolt_per_K": {"300 K": [-1, -1, -2, -5], "600 K": [-11, -11, -12, -9], "900 K": [-15, -15, -15, -10]}, "seebeck_coefficient_by_axis_microvolt_per_K": {"a": {"300 K": [28, 28, 29, -8], "600 K": [44, 44, 43, -9], "900 K": [43, 43, 41, -9]}, "c": {"300 K": [13, 13, 13, -10], "600 K": [19, 19, 18, -12], "900 K": [18, 18, 16, -12]}}, "conductivity_over_relaxation_time_1e18_per_ohm_m_s": {"300 K": [140, 140, 140, 100], "600 K": [140, 140, 140, 110], "900 K": [150, 150, 140, 130]}, "conductivity_over_relaxation_time_by_axis_1e18_per_ohm_m_s": {"a": {"300 K": [160, 160, 160, 100], "600 K": [160, 160, 150, 120], "900 K": [170, 160, 160, 140]}, "c": {"300 K": [100, 100, 100, 92], "600 K": [100, 100, 100, 98], "900 K": [110, 110, 110, 110]}}, "undoped_seebeck_coefficient_microvolt_per_K": {"300 K": 24, "600 K": 37, "900 K": 37}, "undoped_seebeck_coefficient_with_scattering_by_density_of_states_microvolt_per_K": {"300 K": -1, "600 K": -11, "900 K": -15}, "undoped_seebeck_coefficient_by_axis_microvolt_per_K": {"a": {"300 K": 28, "600 K": 44, "900 K": 43}, "c": {"300 K": 13, "600 K": 19, "900 K": 18}}, "undoped_conductivity_over_relaxation_time_1e18_per_ohm_m_s": {"300 K": 140, "600 K": 140, "900 K": 150}, "undoped_conductivity_over_relaxation_time_by_axis_1e18_per_ohm_m_s": {"a": {"300 K": 160, "600 K": 160, "900 K": 170}, "c": {"300 K": 100, "600 K": 110, "900 K": 110}}, "undoped_carriers_of_each_sign_per_cm3": {"300 K": 7e+20, "600 K": 7.3e+20, "900 K": 8.1e+20}, "fermi_level_above_the_conduction_band_bottom_eV": {"300 K": [0.52, 0.52, 0.53, 0.68], "600 K": [0.53, 0.53, 0.54, 0.68], "900 K": [0.54, 0.55, 0.56, 0.68]}, "conductivity_mass_in_electron_masses": {"300 K": [0.45, 0.45, 0.45, 0.39], "600 K": [0.44, 0.43, 0.43, 0.38], "900 K": [0.42, 0.42, 0.41, 0.38]}, "seebeck_mass_in_electron_masses": {"300 K": [0.55, 0.55, 0.57, 1.2], "600 K": [0.71, 0.71, 0.74, 1.2], "900 K": [0.85, 0.85, 0.87, 1.1]}, "highest_power_factor_over_relaxation_time_1e10_W_per_m_K2_s": {"300 K": 0.74, "600 K": 1.1, "900 K": 1.2}, "doping_at_that_power_factor_per_cm3": {"300 K": 1e+21, "600 K": 1e+21, "900 K": 1e+21}, "seebeck_coefficient_at_that_power_factor_microvolt_per_K": {"300 K": -9, "600 K": -10, "900 K": -10}, "overlap_of_these_bands_eV": 0.84}, "structure": {"cell": {"a": 6.845, "c": 5.962}, "sites": [["Ba", "2a", 0, 0, 0], ["Pd", "4d", 0, 0.5, 0.25], ["P", "8j", 0.2732, 0.5, 0]], "relaxed_in": "r²SCAN", "starting_structure": "a calculated one from the Materials Project"}, "ground_state": {"method": "r²SCAN", "program": "dft", "energy_above_hull_meV_per_atom": 21, "magnetic_order": "none"}, "notes_on_the_results": {"notes": ["The bands are r²SCAN's, corrected by a fit to HSE06's own levels at 77 k-points. Near the edges the fit misses a point that is left out of it by about 5 meV, on average.", "The bands have an overlap of 0.84 eV, against an overlap of 0.76 eV in r²SCAN with spin–orbit coupling. A narrow gap or an overlap can change much with the method, and these results with it.", "Within 0.3 eV of their bottom, the conduction bands have minima at Γ (one valley).", "BoltzTraP2 interpolated the bands from 714 k-points that symmetry leaves distinct, and misses further points in and around the overlap by about 3 meV.", "If the real crystal has a gap, even HSE06 may leave it too narrow or closed, since the structure was relaxed without one, which can move the bonds that set it.", "The undoped crystal's own electrons and holes change the coefficient by 10 μV/K or more up to 10²¹ per cm³ at 300 K, up to 10²¹ at 600 K and up to 10²¹ at 900 K, and the second set's often at heavier doping and lower temperature too. Those values, of which some even have their sign reversed, hang on the overlap, and on giving electrons and holes the same relaxation time.", "The undoped values hang on the overlap, and the coefficient above all on the assumption that electrons and holes have the same relaxation time. At 300, 600 and 900 K the two sets disagree even in its sign, so the bands alone don't settle it.", "The highest power factor is sought among the dopings of 10¹⁷ to 10²¹ per cm³ that give the coefficient the carriers' own sign, and leave the Fermi level within 0.5 eV of the overlap. At 300, 600 and 900 K it is still rising at one of those limits. At 300, 600 and 900 K its coefficient is under 100 μV/K in size, so the carriers' own conduction of heat would leave a poor thermoelectric."]}, "run_times": {"this_property": ["r²SCAN+SOC single point with band energies, 9 runs (7 atoms, 360 k-points): from 9 s (bands at 9 k-points) to 52 s (bands at 132 k-points) on 16 vCPUs, summing to 3.1 min.", "Gaussian-process model of a hybrid's correction to the bands, 4 runs: 2 s each on 4 vCPUs (Intel Xeon), summing to 8 s.", "HSE06+SOC single point with band energies, 3 runs (7 atoms, 32 k-points, light settings): from 4.2 min (bands at 20 k-points) to 5.9 min (bands at 28 k-points) on 16 vCPUs (AMD EPYC), summing to 14 min.", "BoltzTraP2, band interpolation and Boltzmann transport (7 atoms, 6 bands, 714 irreducible k-points): 20 s on 4 vCPUs (Intel Xeon).", "BoltzTraP2, band interpolation and search for valleys (7 atoms, 6 bands, 714 irreducible k-points): 17 s on 4 vCPUs (Intel Xeon).", "Together these used 4.7 vCPU-hours."]}}